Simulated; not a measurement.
{"material": "amorphous Ga₀.₉Er₀.₁O₁.₀₉N₀.₂₇ on GaN", "family": "amorphous insulators on GaN and silicon carbide", "design": {"channel": "GaN", "host": "Ga", "guest": "Er", "share": 0.1, "nitrogen": 0.2}, "what": "one cell of amorphous Ga₀.₉Er₀.₁O₁.₀₉N₀.₂₇", "formula": "Er5Ga47N14O57", "method": "Quenched from the melt with the learned potential PET-MAD, which also gave the vibrations, and relaxed with its cell in r²SCAN (our DFT code). The gap with vibrations is from one snapshot, so its difference from the gap at rest is noisy. A gap is at Γ. It passes over one filled level for every 20 anions, and up to as many empty ones that are spread over fewer than ten atoms. The optical permittivity is from r²SCAN in VASP.", "check_against_measurements": {"summary": "Barriers for holes were compared with 18 photoemission values from three groups, mostly of simple oxides on GaN. A change of insulator within one group's values was 0.63 eV off, against 1.03 eV for predicting no change, but among the metal oxides alone it was hardly better than predicting no change. Barriers for electrons failed the same check (1.6 eV off, no better than no change), and oxynitrides, the interface's own dipole and the other properties are unchecked.", "properties": {"barrier for holes": {"bar": "missed, with an error in a change of 0.63 eV, where 0.5 was allowed and predicting no change gives 1.03", "least_change_taken_as_resolved": "0.65 eV"}}, "failed": {"barrier for electrons": "an error in a change of 1.63 eV, against a bar of 0.50 and 1.60 for predicting no change"}}, "known_limit": "Against 12 measured cases on GaN and SiC, ten of this method's conduction edges were within about 0.8 eV, as often high as low. MgO's was about 3 eV too low, and that of an oxide of Al and Ti 1.5 eV too high. So a change in the barrier for electrons between insulators was no better than predicting none. Where our DFT code holds a lanthanide's 4f shell in the core, it uses pslibrary's PAW files with an added f projector. That projector was set by agreement with VASP, so a repeat in VASP isn't wholly independent.", "caveats": ["The learned potential treated Er as Y. DFT has Er with its 4f shell in the core, so the edges leave out any 4f levels.", "By our own rule, a cell is partly crystallised if its cations' strongest Bragg peak is over half a perfect crystal's. Glassy ones have 0.15 to 0.4 of it, and some lie between.", "The hybrid's gaps of these glasses can miss those of real films by about 2 eV either way. Silica's is 9.9 eV against a measured 8.9 (Afanas'ev and Stesmans, 2000), and MgO's barriers on GaN are 2.3 eV for holes and 0.1 for electrons, against a measured 1.2 and 2.8 (Supardan and colleagues, 2019)."], "quench_ps": 15.0, "partly_crystallised": false, "density_g_cm3": 5.574, "optical_permittivity_zz": 3.884, "gap_ev": {"r2scan": 2.099, "hse06": 3.076, "dielectric_dependent_pbe0": 3.871, "dielectric_dependent_pbe0_with_vibrations": 3.689}, "cations": {"Er": {"anions_around": 6.6, "median_bond_angstrom": 2.298}, "Ga": {"anions_around": 4.149, "median_bond_angstrom": 1.882}}, "largest_force_left_ev_angstrom": 0.062, "structure_from_learned_potential": {"lattice_angstrom": [[11.624, 0.0, 0.0], [0.0, 11.624, 0.0], [0.0, 0.0, 11.624]], "sites_fractional": [["Ga", 0.6145, 0.0176, 0.805], ["O", 0.3422, 0.3458, 0.6103], ["N", 0.8277, 0.9022, 0.1422], ["O", 0.9737, 0.4776, 0.2515], ["O", 0.2526, 0.1458, 0.1045], ["O", 0.4854, 0.0264, 0.1222], ["O", 0.982, 0.3076, 0.7274], ["Ga", 0.0922, 0.2883, 0.455], ["N", 0.6965, 0.1097, 0.0605], ["Ga", 0.4237, 0.5865, 0.7908], ["O", 0.8949, 0.8613, 0.7735], ["N", 0.3637, 0.8777, 0.577], ["N", 0.2937, 0.4996, 0.8267], ["N", 0.3121, 0.9336, 0.8717], ["Ga", 0.6128, 0.6677, 0.6566], ["O", 0.276, 0.234, 0.875], ["Ga", 0.6921, 0.9399, 0.0702], ["Ga", 0.8363, 0.727, 0.4976], ["Ga", 0.579, 0.1121, 0.4091], ["Ga", 0.2639, 0.2117, 0.2526], ["O", 0.0673, 0.0888, 0.791], ["Ga", 0.4212, 0.4681, 0.5538], ["Ga", 0.736, 0.1918, 0.1938], ["Ga", 0.1711, 0.5991, 0.7726], ["Ga", 0.8129, 0.9352, 0.6559], ["Ga", 0.6027, 0.6121, 0.1686], ["Ga", 0.4127, 0.599, 0.3166], ["O", 0.2066, 0.6948, 0.9962], ["O", 0.5382, 0.38, 0.4919], ["Ga", 0.8176, 0.6021, 0.0416], ["Ga", 0.2932, 0.8696, 0.7274], ["Ga", 0.2599, 0.3906, 0.9431], ["O", 0.7769, 0.6926, 0.9102], ["O", 0.9184, 0.8524, 0.5467], ["Ga", 0.9364, 0.3877, 0.1292], ["Ga", 0.866, 0.7669, 0.2199], ["Er", 0.0985, 0.5901, 0.3526], ["O", 0.5707, 0.7504, 0.5279], ["O", 0.3663, 0.5922, 0.4733], ["O", 0.0217, 0.7691, 0.2879], ["Ga", 0.0757, 0.8456, 0.5311], ["O", 0.2968, 0.6964, 0.7124], ["Ga", 0.0502, 0.7254, 0.9768], ["N", 0.0694, 0.8904, 0.9625], ["Ga", 0.6105, 0.8006, 0.3741], ["O", 0.1085, 0.439, 0.4614], ["Er", 0.2749, 0.0494, 0.5017], ["N", 0.2898, 0.432, 0.0887], ["O", 0.9329, 0.0929, 0.9822], ["N", 0.6462, 0.9589, 0.6589], ["Ga", 0.2333, 0.8642, 0.9944], ["Ga", 0.3472, 0.0909, 0.8422], ["O", 0.6688, 0.914, 0.9099], ["Ga", 0.288, 0.5924, 0.0917], ["Er", 0.9335, 0.4512, 0.5922], ["O", 0.575, 0.2499, 0.6928], ["O", 0.7037, 0.1649, 0.4946], ["O", 0.1032, 0.4999, 0.6752], ["O", 0.8569, 0.1639, 0.2953], ["Ga", 0.7328, 0.1828, 0.6539], ["O", 0.7698, 0.3435, 0.6387], ["O", 0.9435, 0.2701, 0.5044], ["Ga", 0.5265, 0.9059, 0.5669], ["Ga", 0.7982, 0.1597, 0.9399], ["O", 0.1349, 0.8913, 0.6761], ["O", 0.3453, 0.1051, 0.6851], ["O", 0.0407, 0.6814, 0.8239], ["O", 0.1218, 0.2055, 0.3273], ["Ga", 0.4393, 0.7938, 0.1455], ["Er", 0.1845, 0.3375, 0.7172], ["Ga", 0.6312, 0.7593, 0.9217], ["O", 0.8713, 0.082, 0.6261], ["O", 0.3105, 0.0688, 0.3168], ["O", 0.1559, 0.7114, 0.4996], ["O", 0.7879, 0.3179, 0.9106], ["Ga", 0.6815, 0.3808, 0.0182], ["O", 0.4327, 0.6541, 0.0674], ["O", 0.0543, 0.0073, 0.1857], ["Ga", 0.4266, 0.3844, 0.1575], ["O", 0.9103, 0.5969, 0.4489], ["Ga", 0.0005, 0.1617, 0.6631], ["N", 0.2804, 0.8709, 0.1539], ["O", 0.0973, 0.358, 0.9058], ["Ga", 0.953, 0.9546, 0.0618], ["O", 0.7711, 0.6931, 0.6457], ["O", 0.5382, 0.7078, 0.8027], ["O", 0.019, 0.2562, 0.1214], ["Ga", 0.602, 0.3825, 0.3454], ["O", 0.2657, 0.615, 0.2537], ["Ga", 0.8755, 0.6859, 0.7819], ["O", 0.9488, 0.6896, 0.0834], ["N", 0.5292, 0.5254, 0.6716], ["Ga", 0.0386, 0.9317, 0.8045], ["N", 0.5197, 0.4872, 0.2485], ["O", 0.1395, 0.9387, 0.4193], ["Ga", 0.8104, 0.2607, 0.423], ["O", 0.6561, 0.5355, 0.0236], ["O", 0.1412, 0.1918, 0.5771], ["N", 0.7545, 0.4066, 0.3895], ["O", 0.7403, 0.1168, 0.8015], ["N", 0.5104, 0.7256, 0.2765], ["O", 0.7665, 0.7887, 0.3721], ["O", 0.9165, 0.4788, 0.0014], ["O", 0.8782, 0.5236, 0.7623], ["Ga", 0.3374, 0.0217, 0.1688], ["Ga", 0.1305, 0.8865, 0.2667], ["Ga", 0.5386, 0.1454, 0.0336], ["Ga", 0.6234, 0.393, 0.6361], ["O", 0.5369, 0.3068, 0.0518], ["Er", 0.1083, 0.176, 0.9703], ["O", 0.5026, 0.1051, 0.8819], ["N", 0.7688, 0.6266, 0.2026], ["Ga", 0.0035, 0.1481, 0.2373], ["O", 0.7769, 0.3397, 0.1436], ["O", 0.5942, 0.8008, 0.0751], ["Ga", 0.3075, 0.7249, 0.5455], ["Ga", 0.4395, 0.2179, 0.6231], ["Ga", 0.8303, 0.5221, 0.3136], ["O", 0.6101, 0.2171, 0.2911], ["O", 0.4486, 0.1336, 0.4912], ["Ga", 0.9301, 0.4033, 0.8566], ["O", 0.3754, 0.3081, 0.2861], ["O", 0.5687, 0.9519, 0.4109]]}, "structure_after_r2scan": {"lattice_angstrom": [[11.29, 0.145, 0.129], [0.145, 11.637, 0.082], [0.129, 0.082, 11.842]], "sites_fractional": [["Ga", 0.6186, 0.0202, 0.8069], ["O", 0.3383, 0.3474, 0.6145], ["N", 0.8158, 0.9054, 0.144], ["O", 0.9795, 0.4799, 0.2509], ["O", 0.2645, 0.1426, 0.1044], ["O", 0.5009, 0.0208, 0.1166], ["O", 0.9858, 0.3077, 0.7235], ["Ga", 0.0999, 0.2879, 0.4555], ["N", 0.699, 0.1173, 0.0576], ["Ga", 0.423, 0.5852, 0.7898], ["O", 0.8938, 0.862, 0.7704], ["N", 0.362, 0.8789, 0.5764], ["N", 0.2934, 0.4969, 0.8284], ["N", 0.3109, 0.9332, 0.8678], ["Ga", 0.6135, 0.6656, 0.6583], ["O", 0.2768, 0.2336, 0.8749], ["Ga", 0.6735, 0.9453, 0.0744], ["Ga", 0.8341, 0.7266, 0.4962], ["Ga", 0.5819, 0.1122, 0.4097], ["Ga", 0.2712, 0.2048, 0.2518], ["O", 0.0687, 0.0924, 0.7959], ["Ga", 0.4151, 0.4704, 0.5564], ["Ga", 0.7392, 0.1922, 0.1907], ["Ga", 0.1706, 0.5951, 0.7684], ["Ga", 0.8149, 0.9359, 0.6522], ["Ga", 0.5988, 0.6095, 0.1687], ["Ga", 0.407, 0.598, 0.3183], ["O", 0.2079, 0.6974, 0.9979], ["O", 0.5346, 0.3816, 0.4914], ["Ga", 0.8184, 0.6038, 0.0441], ["Ga", 0.2899, 0.8733, 0.7248], ["Ga", 0.2581, 0.3906, 0.9438], ["O", 0.779, 0.6933, 0.9112], ["O", 0.9125, 0.8545, 0.5405], ["Ga", 0.9448, 0.391, 0.1305], ["Ga", 0.8599, 0.768, 0.2189], ["Er", 0.0944, 0.5904, 0.358], ["O", 0.575, 0.7508, 0.5308], ["O", 0.3639, 0.5943, 0.4735], ["O", 0.0189, 0.7679, 0.288], ["Ga", 0.0747, 0.8509, 0.5305], ["O", 0.2967, 0.6957, 0.7103], ["Ga", 0.0476, 0.728, 0.9736], ["N", 0.064, 0.8917, 0.9618], ["Ga", 0.6039, 0.7996, 0.3747], ["O", 0.1111, 0.4389, 0.4612], ["Er", 0.2774, 0.0479, 0.4956], ["N", 0.28, 0.4305, 0.0882], ["O", 0.9373, 0.1001, 0.9885], ["N", 0.6454, 0.9619, 0.6623], ["Ga", 0.2322, 0.865, 0.9931], ["Ga", 0.3484, 0.0895, 0.8381], ["O", 0.6624, 0.9165, 0.9152], ["Ga", 0.2793, 0.5903, 0.0957], ["Er", 0.937, 0.4492, 0.5943], ["O", 0.5742, 0.2482, 0.6879], ["O", 0.7057, 0.165, 0.4946], ["O", 0.1075, 0.4958, 0.6737], ["O", 0.8594, 0.1643, 0.2942], ["Ga", 0.7361, 0.1837, 0.6516], ["O", 0.7725, 0.3442, 0.6358], ["O", 0.9461, 0.2731, 0.5028], ["Ga", 0.5291, 0.9064, 0.5703], ["Ga", 0.8, 0.1636, 0.9363], ["O", 0.1293, 0.8965, 0.6737], ["O", 0.3493, 0.0998, 0.6837], ["O", 0.0406, 0.68, 0.8254], ["O", 0.1276, 0.1984, 0.3322], ["Ga", 0.4333, 0.7849, 0.1475], ["Er", 0.1842, 0.3318, 0.7232], ["Ga", 0.6288, 0.7613, 0.9224], ["O", 0.8781, 0.0814, 0.6248], ["O", 0.3252, 0.0619, 0.3137], ["O", 0.1517, 0.7125, 0.5011], ["O", 0.7887, 0.322, 0.909], ["Ga", 0.6843, 0.3834, 0.0214], ["O", 0.4315, 0.6437, 0.078], ["O", 0.0544, 0.0056, 0.1846], ["Ga", 0.4214, 0.3886, 0.1585], ["O", 0.9072, 0.5923, 0.4504], ["Ga", 0.0065, 0.1611, 0.6647], ["N", 0.2797, 0.8701, 0.1501], ["O", 0.0928, 0.3529, 0.9053], ["Ga", 0.9466, 0.9588, 0.0654], ["O", 0.7748, 0.6918, 0.6462], ["O", 0.5398, 0.7042, 0.8048], ["O", 0.0322, 0.2576, 0.1252], ["Ga", 0.5967, 0.3791, 0.3442], ["O", 0.2576, 0.6139, 0.2552], ["Ga", 0.8756, 0.6839, 0.7813], ["O", 0.9479, 0.6927, 0.084], ["N", 0.5268, 0.5263, 0.6688], ["Ga", 0.0339, 0.9368, 0.8073], ["N", 0.5153, 0.4861, 0.249], ["O", 0.1435, 0.9378, 0.415], ["Ga", 0.8136, 0.2609, 0.4208], ["O", 0.6568, 0.5371, 0.0261], ["O", 0.1498, 0.1895, 0.5761], ["N", 0.7517, 0.4049, 0.3844], ["O", 0.7455, 0.1193, 0.8006], ["N", 0.5031, 0.7265, 0.2812], ["O", 0.7647, 0.7842, 0.3699], ["O", 0.9201, 0.48, 0.0028], ["O", 0.8801, 0.5221, 0.7617], ["Ga", 0.3471, 0.0143, 0.1679], ["Ga", 0.1288, 0.8833, 0.2662], ["Ga", 0.5379, 0.1527, 0.0303], ["Ga", 0.6211, 0.3919, 0.6309], ["O", 0.5336, 0.3124, 0.052], ["Er", 0.1132, 0.1752, 0.9747], ["O", 0.5027, 0.1097, 0.8841], ["N", 0.7662, 0.626, 0.2028], ["Ga", 0.0108, 0.1484, 0.2386], ["O", 0.7818, 0.34, 0.1423], ["O", 0.5881, 0.794, 0.0738], ["Ga", 0.3064, 0.727, 0.5467], ["Ga", 0.4372, 0.2166, 0.6192], ["Ga", 0.8292, 0.5217, 0.3132], ["O", 0.61, 0.2154, 0.2907], ["O", 0.4435, 0.1409, 0.486], ["Ga", 0.9306, 0.4045, 0.8583], ["O", 0.3723, 0.3097, 0.2854], ["O", 0.5706, 0.9527, 0.4163]]}, "run_times": ["r²SCAN and HSE06 on the channel's crystal in our DFT code (4 atoms): 11 s on 16 vCPUs (Intel Xeon).", "melt, quench and vibrations of the glass with PET-MAD, 6 runs (123 atoms): 2,639 to 4,099 s each on 4 vCPUs (AMD EPYC).", "r²SCAN relaxation of the glass in our DFT code, 6 runs (123 atoms): 236 to 923 s each on 16 vCPUs (Intel Xeon).", "levels of the glass in our DFT code, once with HSE06 and twice with dielectric-dependent PBE0, 6 runs (123 atoms): 401 to 797 s each on 16 vCPUs (AMD EPYC, Intel Xeon).", "melt and quench of the insulator on the channel with PET-MAD, 10 runs (311 atoms): 807 to 2,038 s each on 16 vCPUs (AMD EPYC, Intel Xeon).", "r²SCAN relaxation of the stack in our DFT code, 10 runs (401 atoms): 485 to 1,051 s each on 16 vCPUs (AMD EPYC, Intel Xeon)."]}